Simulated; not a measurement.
{"formula": "CsK3Mg2Sn2", "space_group": "Pm", "property": "Bader charges", "method": {"name": "r²SCAN, with Bader's analysis of the density", "program": "our DFT code", "known_error": "In our tests on over 100 crystals, our DFT code's and VASP's mean charges of an element differed by 0.01 e in the median, and by about 0.3 e at most, in perchlorates, where our DFT code's match a calculation with all the electrons."}, "notes": ["A Bader charge is not an oxidation state: in a salt it's usually smaller, and in an alloy it also counts how the atoms share the space.", "Our own script averages the atoms' charges, and gives any maximum of the density on a bond between two like atoms of a non-metal or metalloid to those atoms.", "The values leave out spin–orbit coupling."], "caution": "The crystal's structure or ground state is in some doubt; see the notes after the results.", "structure": {"cell": {"a": 7.044, "b": 6.577, "c": 7.396, "beta": 103.95}, "sites": [["Cs", "1a", 0, 0, 0], ["K", "1a", 0.3484, 0, 0.6696], ["K", "1b", 0.086, 0.5, 0.3888], ["K", "1b", 0.7385, 0.5, 0.7181], ["Mg", "2c", 0.5481, 0.2507, 0.1969], ["Sn", "1a", 0.785, 0, 0.4605], ["Sn", "1b", 0.3062, 0.5, 0.9352]], "relaxed_in": "r²SCAN", "starting_structure": "a calculated one from the Open Quantum Materials Database"}, "values": {"mean_charges_e": {"Cs": 0.62, "K": 0.74, "Mg": 1.06, "Sn": -2.48}, "mean_basin_volumes_Å3": {"Cs": 44.5, "K": 27.7, "Mg": 20.1, "Sn": 82.4}}, "ground_state": {"method": "r²SCAN", "program": "our DFT code", "energy_above_hull_meV_per_atom": 12, "magnetic_order": "none"}, "notes_on_the_results": {"notes": ["The remaining notes are on the crystal's structure and ground state.", "In r²SCAN, a gap as narrow as this crystal's is often half the real one, or less."]}, "run_times": {"this_property": ["Our DFT code, r²SCAN single point with Bader charges (8 atoms, 120 k-points): 27 s on 4 vCPUs (Intel Xeon)."]}}